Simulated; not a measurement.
{"formula": "K2PbCu(NO2)6", "space_group": "Fmmm", "property": "electronic permittivity and Born charges", "method": {"name": "HSE06 perturbation theory, with the ions held, on the structure from r²SCAN, in its magnetic order", "program": "dft", "known_error": "In our tests of HSE06 on 15 magnetic insulators, beside four in which it gave no value or didn't finish, the electronic permittivity was typically 6% from the measured one, and no crystal's mean error was much over 10%, except in two compounds of Eu, whose values were 20 and 51% too high."}, "notes": ["The indices and the reflectance, at normal incidence, hold well below the gap and above the vibrations, and the polarisability is by Clausius and Mossotti's relation. A single permittivity is a mean over directions, and the single index and the reflectance follow from the mean electronic permittivity. The principal indices are listed lowest first, and the birefringence is their spread.", "Tensors have x along a and y in the plane of a and b, and a Born tensor is that of the atom at its site's listed position, with a row for each direction of the field. An element's sites are numbered in the structure's order.", "The structure's stability wasn't tested in HSE06.", "The values leave out spin–orbit coupling.", "The remaining notes are on the crystal's structure and ground state.", "r²SCAN can choose the wrong magnetic order, or give one to a crystal that really has none."], "caution": "Some of these results are doubtful; see the notes after them.", "structure": {"cell": {"a": 10.452, "b": 10.48, "c": 10.989}, "sites": [["K", "8f", 0.25, 0.25, 0.25], ["Pb", "4a", 0, 0, 0], ["Cu", "4b", 0, 0, 0.5], ["N", "8g", 0.3057, 0, 0], ["N", "8h", 0, 0.3055, 0], ["N", "8i", 0, 0, 0.2899], ["O", "16m", 0, 0.1016, 0.2303], ["O", "16n", 0.2451, 0, 0.0971], ["O", "16o", 0.1021, 0.245, 0]], "relaxed_in": "r²SCAN", "starting_structure": "a measured one from the Crystallography Open Database"}, "values": {"electronic_permittivity": 2.9, "refractive_index": 1.7, "principal_refractive_indices": [1.639, 1.73, 1.737], "birefringence": 0.097, "reflectance_below_the_gap": 0.068, "electronic_polarisability_Å3_per_formula_unit": 27.9, "electronic_permittivity_tensor": [[3.02, 0, 0], [0, 2.99, 0], [0, 0, 2.69]], "born_charges_e": [{"site": "K", "mean": 1.3, "tensor": [[1.31, 0, 0], [0, 1.3, 0], [0, 0, 1.3]]}, {"site": "Pb", "mean": 3.17, "tensor": [[3.23, 0, 0], [0, 3.19, 0], [0, 0, 3.08]]}, {"site": "Cu", "mean": 1.81, "tensor": [[1.71, 0, 0], [0, 1.7, 0], [0, 0, 2.02]]}, {"site": "N1", "mean": 1.13, "tensor": [[0.97, 0, 0], [0, 0.12, 0], [0, 0, 2.3]]}, {"site": "N2", "mean": 1.07, "tensor": [[2.43, 0, 0], [0, 0.98, 0], [0, 0, -0.2]]}, {"site": "N3", "mean": 0.77, "tensor": [[-0.09, 0, 0], [0, 2.31, 0], [0, 0, 0.09]]}, {"site": "O1", "mean": -1.06, "tensor": [[-0.33, 0, 0], [0, -1.7, 0.64], [0, -0.24, -1.15]]}, {"site": "O2", "mean": -1.19, "tensor": [[-1.63, 0, -0.04], [0, -0.31, 0], [0.59, 0, -1.63]]}, {"site": "O3", "mean": -1.13, "tensor": [[-1.59, 0.52, 0], [-0.02, -1.57, 0], [0, 0, -0.23]]}]}, "measured": ["Measured on K2PbCu(NO2)6 (Fm-3): refractive index 1.8 (at 589 nm)."], "ground_state": {"method": "r²SCAN", "program": "dft", "energy_above_hull_meV_per_atom": 138, "magnetic_order": "ferromagnetic", "kind_of_order_is_decided_in_this_method": false}, "notes_on_the_results": {"notes": ["Where the gap without exact exchange is narrow or closed, as it is here, HSE06's electronic permittivity can be far off. In our test on PbS, as HSE06 relaxed it, it was 24% too low.", "The remaining notes are on the crystal's structure and ground state.", "The crystal's relaxation began in space group Fm-3 with 22 atoms in the primitive cell, and didn't keep that symmetry.", "The magnetic order is undecided, since the lowest states are too close to rank with confidence. The spins lie 7.4 Å or more apart and hardly couple, so they would be paramagnetic at all but the lowest temperatures.", "Without a U, the gap in r²SCAN of a compound with moments on an open d shell can be several times too narrow."]}, "run_times": {"this_property": ["HSE06 single point (22 atoms, 3×3×3 k-mesh, spin-polarised): 42 s on 16 vCPUs (Intel Xeon).", "HSE06 DFPT permittivity and Born charges with their ground state (22 atoms, 3×3×3 k-mesh, further k-points of its own for the field's response, spin-polarised): 3.1 min on 32 vCPUs (AMD EPYC).", "Together these used 1.8 vCPU-hours."]}}